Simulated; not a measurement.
{"formula": "Pt5InSb", "space_group": "P4/mmm", "property": "Mössbauer parameters", "of": {"nucleus": "121Sb"}, "method": {"name": "r²SCAN", "program": "dft", "known_error": "In our tests its isomer shifts missed 16 measured ones by 0.5 mm/s on average, and its quadrupole couplings missed 83 measured ones of various elements, three of them Sb's, by 10% in the median."}, "notes": ["The parameters are for atoms at rest. Velocities are for the γ ray of 37.13 keV. The coupling is eQVzz, for the ground level's tabulated quadrupole moment Q of −543 mb (Stone, IAEA, INDC(NDS)-0833, 2021).", "The isomer shift is against InSb, from the density at the nucleus by a straight line that is fitted to the measured shifts of 16 sites. In our tests that line put InSb itself at +0.47 mm/s, and not at zero. How well it ranks similar crystals hasn't been tested.", "Spin–orbit coupling is left out, which can move the gradients at and beside Pt, In and Sb. In our tests it moved some heavy elements' by next to nothing, and Bi's in Bi₂Se₃ by over half."], "caution": "Some of these results are doubtful; see the notes after them.", "values": {"sites": {"Sb": {"isomer_shift_mm_per_s": 3.06, "quadrupole_coupling_mm_per_s": 0.57, "Vzz_1e21_V_per_m2": -1.31, "asymmetry": 0, "Vzz_axis": "along c"}}}, "structure": {"cell": {"a": 4.032, "c": 7.534}, "sites": [["Pt", "1a", 0, 0, 0], ["Pt", "4i", 0, 0.5, 0.2654], ["In", "1c", 0.5, 0.5, 0], ["Sb", "1b", 0, 0, 0.5]], "relaxed_in": "r²SCAN", "starting_structure": "a calculated one from the Open Quantum Materials Database"}, "ground_state": {"method": "r²SCAN", "program": "dft", "energy_above_hull_meV_per_atom": 0, "magnetic_order": "none"}, "notes_on_the_results": {"notes": ["At Sb, a coarser mesh of k-points changes the quadrupole coupling by 0.05 mm/s.", "By Löwdin's projections, Sb's valence shell holds 1.54 s and 3.36 p electrons, of which the p orbital along the axis of Vzz holds 1.13 electrons, and the two across it 1.12 each on average. These counts move charge from anions to cations, so they compare only between sites with like neighbours, and to about 0.03 electron. In our tests an imbalance of under 0.2 electron followed the gradient poorly. In a few test crystals an s electron was worth about −19 mm/s of shift, and a p electron +1."]}, "run_times": {"this_property": ["r²SCAN single point with electric field gradients (7 atoms, 3,150 k-points): 12 s on 16 vCPUs (AMD EPYC).", "r²SCAN single point with electric field gradients (7 atoms, 1,452 k-points): 24 s on 4 vCPUs (AMD EPYC).", "r²SCAN single point (7 atoms, 720 k-points): 23 s on 4 vCPUs (AMD EPYC).", "Together these used 6.3 vCPU-minutes."]}}